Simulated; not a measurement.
{"property": "binding of a point defect to a dislocation", "host": "Ge", "host_structure": "diamond-cubic", "dislocation": "perfect screw dislocation", "burgers_vector": "1/2⟨110⟩, 4.02 Å long", "line": "⟨110⟩", "form": "glide set, reconstructed with a double period, which in r²SCAN lies 0.06 eV/Å above the lowest form found", "defect": "Si in place of Ge", "series": ["Substitutes for Ge, and its vacancy, at the perfect screw dislocation (glide set) in Ge, by defect", "Si in place of Ge at the dislocations of Ge, by dislocation", "Substitutional Si at the perfect screw dislocation (glide set) in diamond-cubic elements, by host"], "definition": "The defect's energy in the perfect crystal less that at its best place found at the core, each over the same cell without it, so that a positive value means attraction. The defect is defined by the atoms added and removed, and may take any shape. The main value has the Fermi level 48% of the way up each method's own gap, which is about as near to the middle as the clean cores stay neutral in HSE06, and on each side the charge that HSE06 makes stable there, among those found. The cores' own bands keep their filling.", "cell": "A periodic cell of 576 atoms, 16.1 Å long along the line, has two straight dislocations of opposite sign. Each lies 20 Å from the nearest other, and the cell was strained to cancel its mean stress, except along the line. They were begun undissociated, and the cell is too small for widely split partials. One dislocation takes the defect.", "method": "Plane-wave PAW DFT in our DFT code, at 0 K, with no vibrations or spin–orbit coupling. Every run has a cutoff of 330 eV (the middle of its fade, and below the program's default for many elements), with our DFT code's larger frozen core for Ge, and Gaussian smearing of 0.01 eV. r²SCAN relaxed the structures, at its own lattice. The values in HSE06 and a dielectric-dependent r²SCAN hybrid (5.6% exact exchange, which is 1/ε∞ in r²SCAN) are single points on those. Each supercell's energy follows our DFT code's search for lower electronic states, magnetic ones included. The reference is a perfect supercell of 576 atoms with the same length along the line. Forces are under 0.02 eV/Å, at the k-point (¼, ¼, ¼). Charged cells have Kumagai and Oba's correction, with r²SCAN's static permittivity (a mean of 17.7), and the two cells are aligned by the potential at the atoms farthest from the cores. A charge counts only where our own test finds its carriers bound to the defect, and not spread through the cell or along a core. A carrier that only a hybrid's own relaxation would trap is missed.", "search": "At the core the learned potential PET-MAD made 63 relaxations, from unlike sites and from random leaps. At each charge of the main search another learned potential relaxed 42 starts. DFT relaxed 13 structures: the lowest of those and some sites picked for their strain or bonding, and at other charges its own lowest and some with a bond opened. The perfect crystal was searched likewise, with 3 in DFT.", "known_errors": "This kind of calculation missed its small check against measurements. In Si, r²SCAN binds neutral O 44% and neutral B 90% more strongly than measured, and neutral Au 53% more weakly, though measurements average over sites. A weaker check of sites, mostly against images of nitride alloys, passed with 9 of 10: in eight cases in GaN, AlN and diamond (four from one experiment) r²SCAN puts the solute on the observed side of the core, as its size alone would, and in GaN it picks the dislocation that gathers more Al, but not the one that gathers more Mg. Binding energies in other hosts, and the charge levels, are unchecked. In 15 repeats, a cell with 1.8 times the atoms changed r²SCAN's binding by 0.025 eV (3%) on average, and by up to 0.08 eV (20%) for a charged dopant in GaAs. In 5, a longer line changed it by 0.016 eV (1%) on average. In 29 random cases, two searches from different seeds, one twice as wide and neither with exchanges of atoms, gave main values within 0.05 eV in 25. For a vacancy and an interstitial in SiC they differed by 0.6 and 0.7 eV (19 and 66%). In 6 cases the energy at some charge differed by over 0.1 eV, so the other charges and the levels are less sure. On 67 bindings in 14 semiconductors, r²SCAN in VASP differed by 0.024 eV (2%) on average, and at most by 0.18 eV (43%), for Cu in InP. That leaves out five in which VASP ended in another spin state, and those in which it gave no value. In 58 tests of r²SCAN, PBEsol and RPBE on small cells, these settings gave forces within 0.5% of those at 600 eV with the default cores.", "doubts": ["Some of these results are doubtful; see the notes after them."], "charge": {"at_the_core": 0, "in_the_perfect_crystal": 0}, "binding_energy_eV": {"r²SCAN": 0.02, "HSE06": 0.02, "dielectric-dependent r²SCAN hybrid": 0.02}, "agreement": "At least one is within 0.03 eV of zero, so the sign is unsure. They span 0.00 eV, or 0% of their mean size.", "by_charge": {"+2": {"r²SCAN at the core": "leaves holes in a band", "r²SCAN in the perfect crystal": "leaves holes in a band"}, "0": {"r²SCAN at the core": "4 Ge at 2.37–2.45 Å, 0.0 μB", "r²SCAN in the perfect crystal": "4 Ge at 2.42 Å, 0.0 μB", "binding_eV": {"r²SCAN": 0.02, "HSE06": 0.02}}, "−2": {"r²SCAN at the core": "leaves electrons in a band", "r²SCAN in the perfect crystal": "leaves electrons in a band"}}, "charge_levels": {"about": "Transitions between the charges that count, in eV above the perfect crystal's valence edge, so with no shallow, hydrogen-like ones. HSE06 has only the charges that r²SCAN makes stable in or near its gap, at the core or in the crystal. The core's are given only within the window in which the clean core stays neutral, as judged by the clean array's bands and by opening a bond to trap two carriers.", "r²SCAN": {"crystal's_gap": 0.34, "in_the_perfect_crystal": "none found", "window": [0.05, 0.15], "at_the_core": "none found", "binding_eV_with_the_Fermi_level_at_the_window's_ends": [0.02, 0.02]}, "HSE06": {"crystal's_gap": 0.77, "in_the_perfect_crystal": "none found", "window": [0.17, 0.42], "at_the_core": "none found", "binding_eV_with_the_Fermi_level_at_the_window's_ends": [0.02, 0.02]}}, "by_place": {"about": "r²SCAN's binding at each unlike place that it relaxed, with the charge 0 there and in the perfect crystal.", "columns": ["x from the core's middle (Å)", "y", "the clean site's volume (% over the crystal's)", "nearest atoms", "binding (eV)"], "rows": [[-4.3, 0.5, -3.3, "4 Ge at 2.37–2.45 Å", 0.02], [1.9, -3.9, -3.1, "4 Ge at 2.38–2.45 Å", 0.02], [-9.8, -10.3, 0.3, "4 Ge at 2.42 Å", -0.01, "between the dislocations"], [-0.7, 3.0, -0.1, "4 Ge at 2.38–2.47 Å", -0.01], [4.2, -2.9, 0.4, "4 Ge at 2.42–2.43 Å", -0.02], [0.8, -0.6, 5.5, "4 Ge at 2.38–2.59 Å", -0.05], [0.7, -2.9, 5.5, "4 Ge at 2.42–2.48 Å", -0.06]]}, "structures_in_r²SCAN": {"about": "Of the main states. Atoms are given in Å from the guest, with z along the line, and at the core y normal to {111}. The crystal's nearest neighbours are 2.46 Å apart. A Löwdin charge depends on its basis, and suits only a comparison of the two places.", "clean_core": {"period_ang": 8.03, "in_8.03_ang_of_line": {"rings_of_3_4_5_or_7_atoms": {"5": 4, "7": 8}, "atoms_without_their_four_usual_neighbours": {}}, "shortest_and_longest_bonds_ang": {"Ge–Ge": [2.4, 2.64]}, "least_and_greatest_bond_angle_deg": [92, 126]}, "at_the_core": {"ang_from_the_core's_middle": 4.3, "clean_site's_Voronoi_volume_percent_over_the_crystal's": -3.3, "clean_site's_neighbours": {"Ge": 4}, "electron's_potential_energy_at_the_clean_site_over_the_far_atoms'_eV": 0.1, "nearest_atoms": "4 Ge at 2.37–2.45 Å", "ang_off_its_site": 0.01, "host_atoms_that_moved_over_0.3_bonds": 0, "Lowdin_charge_e": 0.14, "moment_added_to_the_cell_muB": 0.0, "atoms": ["Si 0.00 0.00 0.00", "Ge -2.22 -0.84 0.09", "Ge 1.19 -0.83 -1.88", "Ge 0.06 2.42 -0.31", "Ge 1.30 -0.79 1.92", "Ge 3.45 0.14 1.02", "Ge 3.42 0.09 -1.61", "Ge 1.42 -3.27 -1.35", "Ge -1.10 3.28 1.68", "Ge -3.35 -0.02 -1.98", "Ge -2.09 -3.29 0.44", "Ge -3.34 -0.02 2.08", "Ge 0.19 0.02 3.98", "Ge 0.19 0.02 -4.04", "Ge -1.10 3.27 -2.32", "Ge 2.34 3.39 -0.61", "Ge 1.41 -3.22 2.62"]}, "in_the_perfect_crystal": {"nearest_atoms": "4 Ge at 2.42 Å", "ang_off_its_site": 0.0, "host_atoms_that_moved_over_0.3_bonds": 0, "Lowdin_charge_e": 0.13, "moment_added_to_the_cell_muB": 0.0, "relaxation_volume_from_the_cell's_pressure_ang3": -3.3, "atoms": ["Si 0.00 0.00 0.00", "Ge 0.00 2.42 0.00", "Ge -2.28 -0.81 0.00", "Ge 1.14 -0.81 -1.97", "Ge 1.14 -0.81 1.97", "Ge 1.16 -3.27 2.00", "Ge -3.47 0.00 2.00", "Ge 1.16 -3.27 -2.00", "Ge 3.47 0.00 2.00", "Ge -2.31 -3.27 0.00", "Ge -3.47 0.00 -2.00", "Ge 3.47 0.00 -2.00", "Ge -1.16 3.27 2.00", "Ge 2.31 3.27 0.00", "Ge -1.16 3.27 -2.00", "Ge 0.00 0.00 -4.01", "Ge 0.00 0.00 4.01"]}}, "notes_on_the_results": {"doubts": ["The defect is hardly bound or is repelled, so the value is only that of the best place tried, 4 Å from the core's middle, and would tend to zero farther out.", "In r²SCAN the clean cell would itself take up charge at that Fermi level, so the neutral line isn't the true reference there.", "Our DFT code warned of gap_may_close in HSE06 and the dielectric-dependent r²SCAN hybrid."]}, "run_times": ["r²SCAN relaxation of the host alone in the dipole's cell, with a search for lower electronic states, in our DFT code (576 atoms): 391 s on 32 vCPUs (AMD EPYC).", "a search of a defect's sites and shapes, with the learned potential PET-MAD, 2 runs (576 atoms): 179 to 221 s each on 16 vCPUs (AMD EPYC).", "r²SCAN relaxation of the defect in the dipole's cell, with a search for lower electronic states, in our DFT code, 13 runs (576 atoms): 28 to 48 s each on one H100.", "relaxations with a learned potential, and not DFT, 6 runs (576 atoms): 3 to 9 s each on one shared H100.", "HSE06 single point of the defect in the dipole's cell, with a search for lower electronic states, in our DFT code (576 atoms): 49 s on one H100.", "HSE06 single point of the host alone in the dipole's cell, with a search for lower electronic states, in our DFT code (576 atoms): 47 s on one H200.", "r²SCAN relaxation of carriers that the clean core traps, in the dipole's cell, with a search for lower electronic states, in our DFT code, 2 runs (576 atoms): 489 to 642 s each on 32 vCPUs (AMD EPYC).", "dielectric-dependent r²SCAN hybrid single point of the defect in the dipole's cell, with a search for lower electronic states, in our DFT code (576 atoms): 65 s on one H100.", "dielectric-dependent r²SCAN hybrid single point of the host alone in the dipole's cell, with a search for lower electronic states, in our DFT code (576 atoms): 63 s on one H100.", "r²SCAN relaxation of the host alone in the perfect supercell, with a search for lower electronic states, in our DFT code (576 atoms): 359 s on 32 vCPUs (AMD EPYC).", "r²SCAN relaxation of the defect in the perfect supercell, with a search for lower electronic states, in our DFT code, 3 runs (576 atoms): 27 to 33 s each on one H100.", "HSE06 single point of the defect in the perfect supercell, with a search for lower electronic states, in our DFT code (576 atoms): 49 s on one H100.", "HSE06 single point of the host alone in the perfect supercell, with a search for lower electronic states, in our DFT code (576 atoms): 46 s on one H200.", "dielectric-dependent r²SCAN hybrid single point of the defect in the perfect supercell, with a search for lower electronic states, in our DFT code (576 atoms): 64 s on one H100.", "dielectric-dependent r²SCAN hybrid single point of the host alone in the perfect supercell, with a search for lower electronic states, in our DFT code (576 atoms): 62 s on one H200."]}